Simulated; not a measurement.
{"formula": "YNi2In4", "space_group": "Pnma", "property": "electric field gradients and quadrupole couplings", "method": {"name": "r²SCAN", "program": "our DFT code", "known_error": "In our tests on 74 crystals, 83 quadrupole couplings of various elements lay typically 10% from the measured ones, and within 25% four times in five, though small ones can be far off."}, "notes": ["The gradients are for atoms at rest. Vzz is the tensor's principal value of largest size. A coupling is the size of eQVzz/h, for the isotope's tabulated quadrupole moment Q (Stone, IAEA, INDC(NDS)-0833, 2021). A site's number counts its element's sites in the structure's order.", "Spin–orbit coupling is left out, which can move the gradients at and beside In. In our tests it moved some heavy elements' by next to nothing, and Bi's in Bi₂Se₃ by over half."], "caution": "Some of these results are doubtful; see the notes after them.", "values": {"sites": {"Y": {"Vzz_1e21_V_per_m2": 4.61, "asymmetry": 0.6}, "Ni1": {"Vzz_1e21_V_per_m2": 1.22, "asymmetry": 0.03, "isotope": "61Ni", "quadrupole_coupling_size_MHz": 4.8, "highest_NQR_line_MHz": 2.4}, "Ni2": {"Vzz_1e21_V_per_m2": -1.5, "asymmetry": 0.51, "isotope": "61Ni", "quadrupole_coupling_size_MHz": 5.88, "highest_NQR_line_MHz": 3.06}, "In1": {"Vzz_1e21_V_per_m2": -10.2, "asymmetry": 0.73, "Vzz_axis": "at 32° to its shortest bond (to Ni)", "isotope": "115In", "quadrupole_coupling_size_MHz": 191, "highest_NQR_line_MHz": 30.5}, "In2": {"Vzz_1e21_V_per_m2": 8.57, "asymmetry": 0.4, "Vzz_axis": "at 41° to its shortest bond (to Ni)", "isotope": "115In", "quadrupole_coupling_size_MHz": 160, "highest_NQR_line_MHz": 26.3}, "In3": {"Vzz_1e21_V_per_m2": -6.21, "asymmetry": 0.46, "Vzz_axis": "at 38° to its shortest bond (to Ni)", "isotope": "115In", "quadrupole_coupling_size_MHz": 116, "highest_NQR_line_MHz": 19.0}, "In4": {"Vzz_1e21_V_per_m2": 11.8, "asymmetry": 0.15, "Vzz_axis": "at 88° to its shortest bond (to Ni)", "isotope": "115In", "quadrupole_coupling_size_MHz": 220, "highest_NQR_line_MHz": 36.6}}}, "structure": {"cell": {"a": 17.951, "b": 4.377, "c": 6.967}, "sites": [["Y", "4c", 0.1409, 0.25, 0.0282], ["Ni", "4c", 0.2174, 0.25, 0.5383], ["Ni", "4c", 0.459, 0.25, 0.7431], ["In", "4c", 0.0709, 0.25, 0.5042], ["In", "4c", 0.3045, 0.25, 0.2399], ["In", "4c", 0.3151, 0.25, 0.8274], ["In", "4c", 0.4682, 0.25, 0.3524]], "relaxed_in": "r²SCAN", "starting_structure": "a calculated one from the Alexandria database"}, "ground_state": {"method": "r²SCAN", "program": "our DFT code", "energy_above_hull_meV_per_atom": 32, "magnetic_order": "none"}, "notes_on_the_results": {"notes": ["By Löwdin's projections, In1's p orbital along the axis of Vzz holds 0.77 electrons, and the two across it 0.65 each on average; In2's p orbital along the axis of Vzz holds 0.69 electrons, and the two across it 0.80 each on average; In4's p orbital along the axis of Vzz holds 0.64 electrons, and the two across it 0.79 each on average. These counts move charge from anions to cations, so they compare only between sites with like neighbours, and to about 0.03 electron. In our tests an imbalance of under 0.2 electron followed the gradient poorly.", "The gradient at Ni1 and Ni2 is less sure than the known error says. In our repeats of gradients over 0.3 × 10²¹ V/m² that passed our other checks, our DFT code's and VASP's sizes differed by over a quarter at 17 of 48 sites of Ni and 12 of 44 of Ir, against 4% of all others.", "At Y, Ni1 and Ni2, a coarser mesh of k-points may change the gradient by up to a quarter, or by 0.04 × 10²¹ V/m² where it is small."]}, "run_times": {"this_property": ["Our DFT code, r²SCAN single point with electric field gradients, 2 runs (28 atoms): 35 s (100 k-points) and 58 s (180 k-points) on 16 vCPUs (Intel Xeon).", "Our DFT code, r²SCAN single point (28 atoms, 160 k-points): 91 s on 16 vCPUs (Intel Xeon).", "Together these used 49 vCPU-minutes."]}}